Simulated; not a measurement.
{"formula": "Ca2MgPN", "space_group": "P4/mmm", "property": "relaxed structure and formation energy", "method": {"name": "r²SCAN", "program": "dft", "known_error": "On compounds other than oxides and halides in our tests, it missed measured formation enthalpies by 0.06 eV per atom and volumes by 1.6% on average. Its competing phases and elements may have used any of our builds. Put on one zero, their energies agreed within 0.13 meV per atom in nine of ten, but about one magnetic run in fifty ended in another state."}, "notes": ["The hull is built from a list of measured and predicted phases of these elements, in the same method. Most of those were relaxed by a learned potential and then loosely by DFT, which in a few left the potential's cell as it was.", "The formation energy is relative to fcc Ca, hcp Mg, black P (measured enthalpies usually start from red P or else from white P, which lies higher) and N₂ molecules.", "Our list of phases has no other structure of this formula, so none was compared."], "caution": "Some of these results are doubtful; see the notes after them.", "structure": {"cell": {"a": 4.75, "c": 4.126}, "sites": [["Ca", "2e", 0, 0.5, 0.5], ["Mg", "1a", 0, 0, 0], ["P", "1c", 0.5, 0.5, 0], ["N", "1b", 0, 0, 0.5]], "relaxed_in": "r²SCAN", "before_relaxation": {"source": "a calculated one from the Alexandria database", "space_group": "P4/mmm", "cell": {"a": 4.779, "c": 4.152}, "sites": [["Ca", "2e", 0, 0.5, 0.5], ["Mg", "1a", 0, 0, 0], ["P", "1c", 0.5, 0.5, 0], ["N", "1b", 0, 0, 0.5]]}}, "values": {"formation_energy_eV_per_atom": -1.106, "energy_above_hull_meV_per_atom": 62, "cohesive_energy_eV_per_atom": 3.92, "band_gap_eV": 0.06, "gap_is_direct": true, "least_direct_gap_eV": 0.06, "density_g_per_cm3": 2.67, "volume_Å3_per_atom": 18.62, "magnetic_order": "none", "dimensions_of_bonding": 3, "is_polar": false, "nearest_neighbours_Å": {"Mg–N": 2.06, "Ca–N": 2.38, "Ca–P": 3.15}, "neighbours": {"Ca": "2 N at 2.38 Å (180° apart), 4 Mg at 3.15 Å and 4 P at 3.15 Å [CaN₂P₄ octahedron, angles 82 to 98°]", "Mg": "2 N at 2.06 Å (180° apart), 8 Ca at 3.15 Å and 4 P at 3.36 Å [MgN₂P₄ octahedron, uneven bonds]", "P": "8 Ca at 3.15 Å and 4 Mg at 3.36 Å", "N": "2 Mg at 2.06 Å (180° apart) and 4 Ca at 2.38 Å"}, "shortest_distances_of_other_pairs_Å": {"Ca–Ca": 3.36}, "lowest_mixture_of_other_formulas": [{"formula": "Ca3P2", "space_group": "C2/m", "share_of_atoms": 0.333, "formation_energy_eV_per_atom": -1.334, "structure_is_from": "OQMD"}, {"formula": "Mg3N2", "space_group": "Ia-3", "share_of_atoms": 0.333, "formation_energy_eV_per_atom": -0.922, "structure_is_from": "the Materials Project"}, {"formula": "Ca3PN", "space_group": "Pnma", "share_of_atoms": 0.333, "formation_energy_eV_per_atom": -1.247, "structure_is_by_analogy": true}], "energy_above_that_mixture_meV_per_atom": 62}, "notes_on_the_results": {"notes": ["A learned potential took the relaxation's first steps, and DFT finished it. Its relaxation looked for no distortion of lower symmetry, except any that an order of spins or orbitals brings. A separate calculation of its harmonic phonons, in the same method, gave an imaginary mode. That may mean that the crystal would distort at 0 K, but in a metal or a magnet it can also be only an error of that calculation. These values are for the structure as given.", "With a gap as narrow as this crystal's, r²SCAN can put the wrong valley lowest, as it does in Ge.", "Through its 4 P and 2 N, Ca shares faces with 4 Ca and 4 Mg, edges with 4 Ca, and corners with 14 Ca (Ca–N/P–Ca 115 to 180°) and 8 Mg. Through its 4 P and 2 N, Mg shares faces with 8 Ca, edges with 4 Mg, and corners with 16 Ca and 6 Mg (Mg–N/P–Mg 180°).", "No moments survive from a start with parallel spins.", "The band gap is direct, at Γ.", "In r²SCAN, a gap as narrow as this crystal's is often half the real one, or less."]}, "run_times": {"relaxation_and_ground_state": ["The learned potential PET-MAD, first guess at the structure, which DFT may not use (5 atoms): 12 s on 4 vCPUs (Intel Xeon).", "r²SCAN single point, 4 runs (5 atoms): from 6 s (96 k-points, spin-polarised) to 8 s (972 k-points) on 4 vCPUs (AMD EPYC), summing to 27 s.", "r²SCAN relaxation (5 atoms, 384 k-points, 4 steps): 8 s on 4 vCPUs (AMD EPYC).", "r²SCAN single point with band energies, 2 runs (5 atoms, 448 k-points): 6 s (bands at 3 k-points) and 10 s (bands at 228 k-points) on 4 vCPUs (AMD EPYC).", "Together these used 4.2 vCPU-minutes."]}}